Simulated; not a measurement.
{"formula": "Sr3(PO4)2", "space_group": "R-3m", "property": "point defect", "of": {"defect": "O vacancy", "site": ["O", "18h", 0.156, 0.844, 0.5668]}, "method": {"name": "r²SCAN supercell at one k-point, searched from several starting structures in PBEsol, corrected for its size, and set against HSE06's band edges", "program": "VASP 6.6.1, with our DFT code for the band edges and the permittivity, and pydefect 0.10.1 for the correction", "known_error": "Seven anion vacancies' levels were 0.6 eV from measured ones on average; formation energies were 0.5 eV off for Schottky and Frenkel pairs, nearly all in halides, and a like calculation of neutral oxygen vacancies was 0.8 eV off."}, "notes": ["The remaining notes are on the crystal's structure and ground state.", "The gap in r²SCAN is typically 20 to 30% too narrow, by our tests."], "caution": "Some of these results are doubtful; see the notes after them.", "values": {"host_band_gap_eV": 7.44, "stable_charges": [2, 0], "further_charges_may_be_stable": true, "transition_levels": [{"charges": "+2/0", "above_valence_band_eV": 3.12, "below_conduction_band_eV": 4.32}], "formation_energy_with_fermi_level_at_valence_band_top_eV": {"+2": -5.23, "+1": -1.75, "0": 1.01}, "formation_energy_with_fermi_level_in_mid_gap_eV": 1.01, "growth_for_these_energies": {"favours_the_defect": "most", "chemical_potentials_from_elements_at_0_K_eV": {"O": -4.31}, "in_equilibrium_with": ["solid SrO from the Materials Project", "solid SrP from the Materials Project"]}, "opposite_growth": {"chemical_potentials_from_elements_at_0_K_eV": {"O": -1.1}, "in_equilibrium_with": ["O₂ gas at 1000 K and 1 bar"], "adds_to_formation_energy_eV": 3.21}, "capture_of_a_carrier": {"charge_before": 2, "captures": "electron", "zero_phonon_line_eV": 3.97, "relaxation_energy_eV": 3.04, "mean_phonon_energy_meV": 24, "huang_rhys_factor": 126.0, "classical_barrier_to_nonradiative_capture_eV": 0.07, "emission_peak_if_radiative_eV": null, "emission_width_at_300_K_eV": null}}, "structure": {"cell": {"a": 5.391, "c": 19.821}, "sites": [["Sr", "3a", 0, 0, 0], ["Sr", "6c", 0, 0, 0.2066], ["P", "6c", 0, 0, 0.4067], ["O", "6c", 0, 0, 0.3294], ["O", "18h", 0.156, 0.844, 0.5668]], "relaxed_in": "r²SCAN", "starting_structure": "a measured one from the Crystallography Open Database"}, "ground_state": {"method": "r²SCAN", "program": "our DFT code", "energy_above_hull_meV_per_atom": 0, "magnetic_order": "none"}, "notes_on_the_results": {"notes": ["Charges from +2 to −4 were calculated, in a supercell of 78 atoms whose images lie 10.6 Å apart. There, at one mean-value k-point, away from Γ, VASP relaxed 16 defect structures with PBEsol, and then, with r²SCAN, the best at each charge that the defect held. A relaxation stops, often at its first step in the second functional, once it is predicted to gain under 4 meV more in the first or 8 meV in the second, and that gain is counted. One that runs out of steps may have up to 50 meV left. The size correction (after Kumagai and Oba) uses a static permittivity of 8.3 to 19.8 by axis. Of two sites it is on the one that is lowest at a charge of +2, by 0.99 eV in PBEsol. Its other charges were started only there, and on another site its levels may differ.", "Aligned by the mean electrostatic potential, HSE06's valence-band top lies 0.83 eV below r²SCAN's, and its conduction-band bottom 0.17 eV above r²SCAN's, whose gap is 6.44 eV with the supercell's settings. Unless it is said below, a deep level stays put while those edges move, so its depth changes by that edge's shift.", "The level (+2/0) takes more than one electron at once (negative U), and there the charge +1 lies 0.35 eV higher.", "At a charge of +2, its nearest P (at first 1.55 Å away) moves about 0.8 Å outwards. At a charge of 0, its nearest P (at first 1.55 Å away) moves about 0.1 Å inwards. At a charge of −4, one O atom nearby moves 1.6 Å away from the site, and then has 1 P at 1.75 Å and 3 Sr at 2.37 to 2.61 Å.", "At a charge of −2 it or the atoms near it can rearrange, but the best such structure that was found misses being stable by 0.37 eV where it comes nearest: one O atom nearby moves 1.6 Å away from the site, and then has 1 P at 1.73 Å and 3 Sr at 2.41 to 2.60 Å.", "At a charge of +2 the defect can capture an electron from the conduction-band bottom, which frees 3.97 eV. The atoms then move, by 7.9 amu^½ Å in mass-weighted distance, and give 3.04 eV to phonons, so the emission peaks at 0.92 eV. Of that relaxation, 0.47 eV is the correction for the cell's size, mostly for the ions' polarisation beyond it. The motion and its forces are only those within the cell. By the forces that set off that motion, the phonons' mean energy is 24 meV, and so the Huang–Rhys factor is 126. That makes the band 0.64 eV wide at half its height in the cold, and 0.97 eV at 300 K. The two states' parabolas cross 0.07 eV up, which is the classical barrier to capture without light. Any error in HSE06's gap passes into these energies. This capture is at the level (+2/+1), 3.47 eV above the valence-band top and 3.97 eV below the conduction-band bottom. That isn't among the levels above, since the state at a charge of +1 misses being stable by 0.35 eV where it comes nearest. In that state, with one unpaired electron and 92% of the atoms' spin on one P and three O, its nearest P (at first 1.55 Å away) moves about 0.05 Å outwards. Stiff modes rule the phonons' mean energy, so the Huang–Rhys factor is a lower bound. By these energies so much of what the capture frees goes to phonons that it would hardly give light, so its peak and width are only for information. The electron is taken from its band's edge, though by this method it first traps itself in this crystal, by 0.70 eV, which would lower the zero-phonon line by as much. In our tests in GaN, this method's emission peaks were 0.15 to 0.9 eV too low.", "At a charge of −4 the defect has more electrons than its kind usually holds. The extra electrons may be trapped on the host's atoms beside it, and no run shows whether they would be lower if trapped far away.", "A charge more negative than −2 would be unusual for this defect, and isn't counted. Whether a charge more negative than 0 is stable isn't known, since that turns on an energy that this method can't give.", "These numbers aren't settled, and are only for information. With the Fermi level at the valence-band top, the formation energy came out at 7.90 eV at a charge of −1, 14.56 eV at −2, 21.27 eV at −3 and 27.37 eV at −4. Counted from the valence-band top, the runs put the level (0/−4) at 6.59 eV.", "O₂ is taken as no richer than at 1000 K and 1 bar, and all else is at 0 K. With the Fermi level less than 2.61 eV above the valence-band top its energy is below zero, so it would form until it had pushed the Fermi level back.", "Only the nearest neighbours are listed, so longer bonds may be left out. HSE06 often makes so wide a gap too narrow, by a few tenths of an eV or, in the widest, by over 2 eV, so levels may lie further from one edge or both than is given, and one just inside the true gap may be missed. The edges' error also passes into the formation energies of charged states, and of those with a shallow or localised carrier."]}, "run_times": {"this_property": ["Our DFT code, r²SCAN single point (13 atoms, 108 k-points): 6 s on 4 vCPUs (AMD EPYC).", "Our DFT code, HSE06 single point with band energies (13 atoms, 36 k-points, bands at 3 k-points): 30 s on 16 vCPUs (AMD EPYC).", "Our DFT code, r²SCAN single point with band energies (13 atoms, 128 k-points, bands at 4 k-points): 10 s on 4 vCPUs (AMD EPYC).", "Our DFT code, r²SCAN DFPT Γ-point phonons, permittivity and Born charges with their ground state (13 atoms, 108 k-points, further k-points of its own for the field's response): 18 s on 16 vCPUs (AMD EPYC).", "pydefect, finite-size charge corrections, 22 runs: 2 to 4 s each on 4 vCPUs, summing to 56 s.", "Its runs, timed or not, include those on the perfect crystal, and any on an element, but not those behind its hull of competing phases."]}}